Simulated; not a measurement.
{"formula": "Cd7(HPO4)2(PO4)2(SeO3)2", "space_group": "P2_1/c", "property": "orbital make-up of the electronic states", "method": {"name": "r²SCAN, with Löwdin's projections of the states", "program": "our DFT code", "known_error": "In our tests on 61 crystals, our DFT code and VASP agreed within 0.05 eV on a centre and 1 point on a share nine times in ten, but another choice of orbitals often changes a share by 10 to 60% of itself, and typically moves a centre by 0.1 eV, or by 0.3 for an early metal's d and 0.7 for a metal's p."}, "notes": ["Our DFT code projects the states on free atoms' orbitals, made orthogonal by Löwdin's method, and our own script averages over energy, so counts and shares are approximate.", "A shell's centre is the mean energy of the middle 80% of its filled states, over all its element's atoms, and its marks are the means around their 10% and 90% points. Its count includes its share of the bonds, so a formally empty shell has one too.", "What a shell has below the lowest energy that is counted, as in the 2s bands of N, O and F, is left out, so its count can be short.", "In our tests against measurement (in arXiv:1505.05245 and arXiv:2007.11150), r²SCAN put the d states of Zn and Cd 1.6 to 3.2 eV too high.", "Energies are from the valence-band top, and states are counted down to −12 eV, or −17 for Cd 4d. A shell may have gaps between its marks, so its centre is a mean and needn't be a level. Weight in a distant band can pull a mark far out, and the centre too.", "The shares of the highest filled and the lowest empty state are means over any states that are degenerate with them. Those within 0.3 eV can differ, since a flatter band nearby can outweigh that state.", "These states are calculated without spin–orbit coupling, which would split Se 4p.", "The remaining notes are on the crystal's structure and ground state.", "The gap in r²SCAN is typically 20 to 30% too narrow, by our tests."], "caution": "Some of these results are doubtful; see the notes after them.", "structure": {"cell": {"a": 14.208, "b": 6.829, "c": 10.326, "beta": 103.1}, "sites": [["Cd", "2a", 0, 0, 0], ["Cd", "4e", 0.2455, 0.0184, 0.1699], ["Cd", "4e", 0.3221, 0.5113, 0.3201], ["Cd", "4e", 0.4264, 0.1559, 0.5609], ["H", "4e", 0.0461, 0.1, 0.6856], ["P", "4e", 0.1082, 0.6932, 0.267], ["P", "4e", 0.4351, 0.6616, 0.6255], ["Se", "4e", 0.1939, 0.1233, 0.4719], ["O", "4e", 0.0247, 0.7118, 0.3361], ["O", "4e", 0.097, 0.4994, 0.1805], ["O", "4e", 0.1078, 0.6374, 0.6674], ["O", "4e", 0.144, 0.1562, 0.9871], ["O", "4e", 0.2074, 0.6927, 0.3626], ["O", "4e", 0.2729, 0.1737, 0.3701], ["O", "4e", 0.2813, 0.1394, 0.6181], ["O", "4e", 0.3605, 0.7122, 0.7081], ["O", "4e", 0.3947, 0.0197, 0.0401], ["O", "4e", 0.4463, 0.6693, 0.0307], ["O", "4e", 0.4663, 0.1136, 0.7831]], "relaxed_in": "r²SCAN", "starting_structure": "a measured one from the Crystallography Open Database"}, "values": {"filled_shells": {"Cd 4d": {"electrons_per_atom": 9.9, "centre_eV": -6.28, "lower_mark_eV": -7.1, "upper_mark_eV": -4.2}, "H 1s": {"electrons_per_atom": 0.4, "centre_eV": -7.81, "lower_mark_eV": -9.1, "upper_mark_eV": -3.8}, "P 3p": {"electrons_per_atom": 1.1, "centre_eV": -5.08, "lower_mark_eV": -7.4, "upper_mark_eV": -2.6}, "Se 4p": {"electrons_per_atom": 2.1, "centre_eV": -4.74, "lower_mark_eV": -7.1, "upper_mark_eV": -1.4}, "O 2p": {"electrons_per_atom": 5.1, "centre_eV": -2.9, "lower_mark_eV": -6.9, "upper_mark_eV": -0.6}}, "shares_within_0.3_eV_of_the_valence_band_top_percent": {"O 2p": 92, "Cd 4d": 5, "Se 4p": 1, "the rest": 3}, "shares_within_0.3_eV_of_the_conduction_band_bottom_percent": {"O 2p": 10, "Se 4p": 5, "the rest": 85}, "shares_of_the_highest_filled_state_percent": {"O 2p": 92, "Cd 4d": 6, "the rest": 1}, "shares_of_the_lowest_empty_state_percent": {"O 2p": 8, "Se 4p": 5, "the rest": 87}}, "ground_state": {"method": "r²SCAN", "program": "our DFT code", "energy_above_hull_meV_per_atom": 0, "magnetic_order": "none"}, "notes_on_the_results": {"notes": ["The rest of the states lies in shells that aren't named, such as most elements' outer s, or in no orbital, as between the atoms. At the conduction-band bottom it is so large that the named shells are a poor description. Most metals' empty p shells aren't projected on, so their neighbours' counts and shares take in part of that weight."]}, "run_times": {"this_property": ["Our DFT code, r²SCAN single point with density of states (74 atoms, 36 k-points, 192-point k-mesh for the density of states): 9.4 min on 16 vCPUs (Intel Xeon)."]}}